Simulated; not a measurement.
{"formula": "RbP2Po", "space_group": "P2_1/m", "property": "electric field gradients and quadrupole couplings", "method": {"name": "r²SCAN+rVV10", "program": "dft", "known_error": "In our tests on 74 crystals, 83 quadrupole couplings of various elements lay typically 10% from the measured ones, and within 25% four times in five, though small ones can be far off."}, "notes": ["The gradients are for atoms at rest. Vzz is the tensor's principal value of largest size. A coupling is the size of eQVzz/h, for the isotope's tabulated quadrupole moment Q (Stone, IAEA, INDC(NDS)-0833, 2021). A site's number counts its element's sites in the structure's order.", "Spin–orbit coupling is left out, which can move the gradients at and beside Po. In our tests it moved some heavy elements' by next to nothing, and Bi's in Bi₂Se₃ by over half.", "We haven't compared a gradient at Po1 and Po2 with measurement, so the known error doesn't cover it.", "The remaining notes are on the crystal's structure and ground state.", "Nearly all the compounds of Po from which the hull is built are copies of like elements' compounds, so a missing competing phase is likelier than usual.", "Without spin–orbit coupling, the gap in r²SCAN+rVV10 of a compound of Pb, Bi or Po can be far wider than the real one, as it is in PbTe and Bi₂Te₃.", "With spin–orbit coupling a gap in r²SCAN+rVV10 is usually too narrow, so it needn't be nearer the real one than the gap without."], "values": {"sites": {"Rb1": {"Vzz_1e21_V_per_m2": -1.87, "asymmetry": 0.25, "Vzz_axis": "at 31° to its shortest bond (to P)", "isotope": "87Rb", "quadrupole_coupling_size_MHz": 6.02, "highest_NQR_line_MHz": 3.04}, "Rb2": {"Vzz_1e21_V_per_m2": 2.04, "asymmetry": 0.73, "Vzz_axis": "at 20° to its shortest bond (to P)", "isotope": "87Rb", "quadrupole_coupling_size_MHz": 6.58, "highest_NQR_line_MHz": 3.57}, "P1": {"Vzz_1e21_V_per_m2": -8.71, "asymmetry": 0.1}, "P2": {"Vzz_1e21_V_per_m2": -7.81, "asymmetry": 0.33}, "P3": {"Vzz_1e21_V_per_m2": -7.88, "asymmetry": 0.17}, "Po1": {"Vzz_1e21_V_per_m2": 196, "asymmetry": 0.01}, "Po2": {"Vzz_1e21_V_per_m2": 164, "asymmetry": 0.15}}}, "structure": {"cell": {"a": 7.295, "b": 6.642, "c": 10.269, "beta": 89.24}, "sites": [["Rb", "2e", 0.026, 0.25, 0.1056], ["Rb", "2e", 0.2171, 0.25, 0.4786], ["P", "2e", 0.478, 0.25, 0.7884], ["P", "2e", 0.4945, 0.25, 0.1966], ["P", "4f", 0.3942, 0.0032, 0.9227], ["Po", "2e", 0.7026, 0.25, 0.401], ["Po", "2e", 0.8324, 0.25, 0.7488]], "relaxed_in": "r²SCAN+rVV10", "starting_structure": "a guess, made by putting other elements into another crystal's structure, with its cell estimated from like compounds, by learned potentials and a fit to DFT's volumes"}, "ground_state": {"method": "r²SCAN+rVV10", "program": "dft", "energy_above_hull_meV_per_atom": 7, "magnetic_order": "none"}, "run_times": {"this_property": ["r²SCAN+rVV10 single point with electric field gradients (16 atoms, 80 k-points): 28 s on 16 vCPUs (Intel Xeon)."]}}